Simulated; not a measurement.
{"formula": "K3LiMo2O8", "space_group": "P-3m1", "property": "relaxed structure and formation energy", "method": {"name": "r²SCAN", "program": "dft", "known_error": "On oxides and halides in our tests, it missed measured formation enthalpies by 0.07 eV per atom and volumes by 1% on average. Its competing phases and elements may have used any of our builds. Put on one zero, their energies agreed within 0.13 meV per atom in nine of ten, but about one magnetic run in fifty ended in another state."}, "notes": ["A learned potential took the relaxation's first steps, and DFT finished it. No distortion of lower symmetry was looked for, except any that an order of spins or orbitals brings, so the crystal may be unstable against one.", "The hull is built from a list of measured and predicted phases of these elements, in the same method. Most of those were relaxed by a learned potential and then loosely by DFT, which in a few left the potential's cell as it was.", "In our tests the cohesive energies of 22 transition metals missed by 0.4 eV per atom on average, and a compound carries its elements' errors in proportion.", "A label such as K1 counts that element's sites, in the structure's order.", "The formation energy is relative to bcc K, bcc Li, bcc Mo and O₂ molecules.", "Our list of phases has no other structure of this formula, so none was compared.", "In a wide-gap oxide of Ti, V, Nb, Ta, Mo or W, the gap in r²SCAN is typically 0 to 15% below the measured edge of absorption, by our tests."], "structure": {"cell": {"a": 5.85, "c": 7.508}, "sites": [["K", "1a", 0, 0, 0], ["K", "2d", "1/3", "2/3", 0.3473], ["Li", "1b", 0, 0, 0.5], ["Mo", "2d", "1/3", "2/3", 0.7754], ["O", "2d", "1/3", "2/3", 0.0095], ["O", "6i", 0.1708, 0.8292, 0.6877]], "relaxed_in": "r²SCAN", "before_relaxation": {"source": "a calculated one from the Alexandria database", "space_group": "P-3m1", "cell": {"a": 5.987, "c": 7.658}, "sites": [["K", "1a", 0, 0, 0], ["K", "2d", "1/3", "2/3", 0.3416], ["Li", "1b", 0, 0, 0.5], ["Mo", "2d", "1/3", "2/3", 0.7728], ["O", "2d", "1/3", "2/3", 0.006], ["O", "6i", 0.1714, 0.8286, 0.6863]]}}, "values": {"formation_energy_eV_per_atom": -2.268, "energy_above_hull_meV_per_atom": 26, "cohesive_energy_eV_per_atom": 4.99, "band_gap_eV": 4.87, "gap_is_direct": false, "least_direct_gap_eV": 4.91, "density_g_per_cm3": 3.31, "volume_Å3_per_atom": 15.89, "magnetic_order": "none", "dimensions_of_bonding": 3, "is_polar": false, "nearest_neighbours_Å": {"Mo–O": 1.76, "Li–O": 2.23, "K–O": 2.54}, "neighbours": {"K1": "12 O (6 at 2.91 and 6 at 3.38 Å)", "K2": "10 O (1 at 2.54, 6 at 2.94 and 3 at 3.04 Å)", "Li": "6 O at 2.23 Å [LiO₆ octahedron, angles 84 to 96°]", "Mo": "4 O (1 at 1.76 and 3 at 1.77 Å) [MoO₄ tetrahedron]", "O1": "1 Mo at 1.76 Å and 4 K (1 at 2.54 and 3 at 3.38 Å)", "O2": "1 Mo at 1.77 Å, 1 Li at 2.23 Å and 4 K (1 at 2.91, 2 at 2.94 and 1 at 3.04 Å)"}, "shortest_distances_of_other_pairs_Å": {"K–Mo": 3.21, "K–Li": 3.57, "Li–Mo": 3.96}, "lowest_mixture_of_other_formulas": [{"formula": "K2MoO4", "space_group": "C2/m", "share_of_atoms": 0.5, "formation_energy_eV_per_atom": -2.282, "structure_is_from": "the Materials Project"}, {"formula": "KLiMoO4", "space_group": "Cc", "share_of_atoms": 0.5, "formation_energy_eV_per_atom": -2.307, "structure_is_from": "OQMD"}], "energy_above_that_mixture_meV_per_atom": 26}, "notes_on_the_results": {"notes": ["Through its 6 O, Li shares corners with 6 Mo. Through its 4 O, Mo shares corners with 3 Li. That count leaves out K.", "No moments survive from a start with parallel spins.", "The band gap is indirect, from Γ to a point near k = (0.39, 0, 0.28). The least direct gap lies at a point near k = (0.4, 0, 0.17). Here k is in the reciprocal axes of the conventional cell."]}, "run_times": {"relaxation_and_ground_state": ["The learned potential PET-MAD, first guess at the structure, which DFT may not use (14 atoms): 14 s on 4 vCPUs (AMD EPYC).", "r²SCAN single point, 2 runs (14 atoms): 12 s (240 k-points) and 14 s (48 k-points, spin-polarised) on 4 vCPUs (Intel Xeon).", "r²SCAN relaxation (14 atoms, 48 k-points, 6 steps): 20 s on 4 vCPUs (Intel Xeon).", "r²SCAN single point with band energies, 3 runs (14 atoms, 48 k-points): from 8 s (bands at 12 k-points) to 13 s (bands at 32 k-points) on 4 vCPUs (Intel Xeon), summing to 33 s.", "Together these used 6.2 vCPU-minutes."]}}